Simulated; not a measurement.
{"formula": "Ga2TiF6", "space_group": "P-3m1", "property": "band gap", "method": {"name": "HSE06, without phonons or spin–orbit coupling, but for the values that name the coupling", "program": "dft", "known_error": "We have no test on such crystals, and in our tests on other compounds of early transition metals HSE06 was usually wider than the measured gap, mostly an edge of absorption, by 0.4 to 1.0 eV."}, "caution": "The crystal's structure or ground state is in some doubt; see the notes after the results.", "structure": {"cell": {"a": 5.381, "c": 5.969}, "sites": [["Ga", "2d", "1/3", "2/3", 0.4153], ["Ti", "1a", 0, 0, 0], ["F", "6i", 0.1635, 0.8365, 0.1825]], "relaxed_in": "r²SCAN+U+rVV10 (U = 1.4 eV on Ti)", "starting_structure": "a calculated one from the Alexandria database"}, "values": {"band_gap_eV": 1.23, "gap_type": "indirect", "valence_top_at": "Γ", "conduction_bottom_at": "K", "least_direct_gap_eV": 1.29, "least_direct_gap_at": "Γ", "band_gap_with_spin_orbit_eV": 1.23}, "ground_state": {"method": "r²SCAN+U+rVV10", "program": "dft", "energy_above_hull_meV_per_atom": 181, "band_gap_eV": 0.7, "magnetic_order": "none"}, "notes_on_the_results": {"notes": ["Spin–orbit coupling doesn't change the gap in r²SCAN on this structure, and so is taken not to change HSE06's.", "The remaining notes are on the crystal's structure and ground state.", "The crystal's relaxation moved far from the starting structure."]}, "run_times": {"this_property": ["HSE06 single point with band energies (9 atoms, 5×5×5 k-mesh, bands at 6 k-points): 22 s on 16 vCPUs (AMD EPYC).", "r²SCAN single point, 2 runs (9 atoms): 5 s (72 k-points) and 7 s (336 k-points) on 4 vCPUs (AMD EPYC).", "r²SCAN single point with band energies, 3 runs (9 atoms, 144 k-points): from 5 s (bands at 17 k-points) to 10 s (bands at 126 k-points) on 4 vCPUs (AMD EPYC), summing to 21 s.", "r²SCAN+SOC single point with band energies (9 atoms, 5×5×5 k-mesh, with a search for the band edges over many further k-points): 6 s on 16 vCPUs (AMD EPYC).", "Together these used 9.7 vCPU-minutes.", "Of these, the runs added for a hybrid functional (methods run: HSE06) used 5.9 vCPU-minutes.", "Of these, the runs added for a study of the band edges with spin–orbit coupling (methods run: r²SCAN, r²SCAN+SOC) used 3.8 vCPU-minutes.", "A calculation may also rest on runs that weren't added for it."]}}